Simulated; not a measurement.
{"material": "amorphous Hf₅₁Zr₃₉Ti₁₀ oxide", "family": "amorphous high-κ oxides", "design": {"base": "Hf", "second": "Zr", "second_percent": 39, "third": "Ti", "third_percent": 10, "fourth": null, "fourth_percent": 0, "nitrogen": 0}, "nominal_atomic_percent": {"Hf": 17.0, "O": 66.67, "Ti": 3.33, "Zr": 13.0}, "method": "One cell of this glass, which learned potentials quenched from the melt and DFT then relaxed. One cell's values scatter about the glass's. Springs kept the hot anions from pairing. So fast a quench leaves more disorder than a real glass has, and the composition may really crystallise or unmix. VASP then calculated the cells in r²SCAN+rVV10 at one k-point, without spin. A cell counts as relaxed if no force is over 0.15 eV/Å. A learned potential proposes how the ions follow a strain or a field, and directions in which it slides are pinned. That can leave one cell's modulus a fifth too high. The moduli are Voigt's averages, an upper bound. Neighbours are counted within 1.32 times the cation's usual distance to its three nearest anions, and their means are over the cations. The mean bond length averages each kind of bond's median. The formation energy is from the elements' crystals and molecules, whose runs had their own cutoff and k-meshes, with no correction. The electrons' responses are plain r²SCAN's. The spectrum is of independent electrons on a finer mesh, with the empty bands raised by HSE06's shift. Tauc's line is fitted where α is 30,000 to 200,000 per cm, and no gap is given where it ends well below the cells' lowest transitions. The index is at 633 nm, from ε∞ in a finite field, with that spectrum's dispersion.", "check_against_measurements": {"summary": "Against measurements on dense films and bulk glasses of oxides and oxynitrides, this method's mean error, and its root-mean-square error in a change, were: density 1% low and 5% (45 cases); Young's modulus 18% low and 21% (29 cases); index 1% high and 3% (34 cases); dielectric constant κ 3% low and 37% (76 cases); Tauc gap 13% low and 23% (31 cases, and 1 with no value). Over amorphous materials of all sorts, they were 1% high and 2% for 50 bond lengths, and 1% high and 13% for 53 coordination numbers. No formation energy or thermal conductivity was compared.", "properties": {"density": {"bar": "met", "least_change_taken_as_resolved": "12%"}, "Young's modulus": {"bar": "missed, with an error in a change of 21% (23% among films), against a bar of 11% and 64% for predicting no change", "least_change_taken_as_resolved": "26%"}, "refractive index": {"bar": "missed, with an error in a change of 4.1% among films, against a bar of 3.5% and 19% for predicting no change", "least_change_taken_as_resolved": "7%"}, "dielectric constant κ": {"bar": "missed, with an error in a change of 37% (45% among films), against a bar of 15% and 90% for predicting no change", "least_change_taken_as_resolved": "57%"}, "Tauc gap": {"bar": "missed, with an error in a change of 23%, against a bar of 9% and 39% for predicting no change", "least_change_taken_as_resolved": "26%"}, "mean bond length": {"bar": "missed, with an error in a change of 2.7% among films, against a bar of 2% and 22% for predicting no change", "least_change_taken_as_resolved": "4%"}, "mean coordination number": {"bar": "missed, with an error in a change of 13% (15% among films), against a bar of 10% and 69% for predicting no change", "least_change_taken_as_resolved": "17%"}}}, "known_limit": "In the comparison with measurements, five of nine films with much La or Zr had a calculated κ of 1.6 to 1.8 times the measured one, though two of LaLuO₃ had a third too little. So a rise in κ that comes from adding either may not be real.", "atoms_in_the_cell": {"Hf": 17, "O": 66, "Ti": 3, "Zr": 13}, "density_g_per_cm3": 7.762, "youngs_modulus_gpa": 168.781, "mean_coordination": 6.606, "mean_bond_length_angstrom": 2.109, "formation_energy_ev_per_atom": -3.669, "bulk_modulus_gpa": 153.706, "shear_modulus_gpa": 64.079, "failures": [], "structure_from_the_learned_potential": {"cubic_cell_side_angstrom": 10.54, "positions_angstrom": {"Hf": [[0.953, 8.729, 3.385], [6.181, 6.765, 0.317], [8.648, 3.485, 0.017], [4.831, 1.526, 7.883], [6.118, 6.691, 3.572], [1.137, 6.202, 5.461], [9.405, 9.312, 6.446], [5.77, 3.563, 2.636], [0.36, 0.966, 1.709], [5.905, 7.675, 7.102], [3.58, 3.891, 5.248], [10.519, 9.162, 10.046], [0.649, 6.032, 0.308], [3.035, 5.997, 2.317], [2.467, 9.185, 6.917], [0.528, 1.489, 5.362], [8.376, 4.879, 5.683]], "O": [[9.019, 0.589, 5.416], [8.694, 0.047, 8.065], [6.341, 8.877, 3.689], [7.539, 2.886, 1.815], [6.348, 5.406, 1.956], [9.9, 4.999, 9.564], [7.297, 5.165, 9.815], [2.107, 7.249, 6.903], [7.528, 7.481, 1.838], [7.3, 9.006, 6.243], [4.632, 1.778, 1.679], [0.961, 2.287, 7.148], [9.435, 5.161, 1.61], [1.722, 9.275, 8.925], [9.323, 2.986, 5.753], [2.498, 7.33, 3.871], [6.933, 0.737, 3.68], [0.818, 9.44, 1.38], [3.082, 0.903, 10.196], [0.565, 6.759, 2.402], [9.716, 8.225, 8.101], [0.208, 0.663, 10.153], [2.544, 9.384, 4.909], [10.043, 5.266, 4.268], [4.689, 5.661, 10.023], [4.226, 8.568, 7.802], [10.415, 2.438, 3.586], [8.685, 9.641, 0.31], [1.737, 5.737, 9.084], [2.374, 2.214, 4.862], [3.611, 9.842, 2.453], [6.427, 1.086, 6.682], [7.274, 3.78, 4.26], [9.752, 7.342, 10.445], [7.967, 6.462, 4.331], [7.423, 6.242, 7.005], [4.087, 4.303, 1.731], [4.657, 10.419, 4.898], [6.336, 10.202, 0.985], [9.423, 8.534, 3.079], [1.901, 3.006, 9.4], [1.982, 4.633, 6.429], [10.008, 5.564, 6.934], [4.813, 2.953, 9.414], [10.205, 2.824, 1.06], [1.741, 4.555, 1.215], [4.662, 8.203, 10.426], [0.674, 10.357, 6.704], [4.818, 5.15, 4.132], [7.306, 3.755, 7.27], [4.596, 3.369, 6.901], [4.714, 6.059, 7.611], [6.993, 7.704, 9.121], [2.084, 4.854, 3.87], [0.975, 0.214, 3.641], [4.716, 2.58, 4.125], [5.431, 0.074, 9.166], [5.007, 7.578, 5.255], [9.053, 0.643, 2.387], [7.511, 1.989, 9.579], [0.064, 8.052, 5.241], [4.567, 7.376, 2.445], [9.619, 2.86, 8.683], [2.092, 2.052, 2.022], [2.439, 7.027, 0.588], [3.17, 0.631, 7.41]], "Ti": [[6.418, 10.36, 5.158], [4.062, 8.686, 3.995], [9.145, 6.679, 2.811]], "Zr": [[8.755, 6.52, 8.645], [3.374, 7.0, 9.111], [7.761, 9.603, 2.302], [7.386, 0.011, 9.66], [4.41, 10.122, 0.485], [3.45, 1.182, 3.387], [3.255, 2.924, 0.462], [0.723, 4.146, 8.084], [8.388, 2.004, 7.345], [1.565, 1.076, 8.724], [5.699, 4.512, 8.416], [0.411, 4.145, 2.713], [8.367, 2.14, 3.71]]}}, "structure_relaxed_by_dft": {"cubic_cell_side_angstrom": 10.506, "positions_angstrom": {"Hf": [[0.996, 8.707, 3.348], [6.086, 6.766, 0.381], [8.597, 3.466, 0.025], [4.823, 1.545, 7.835], [6.113, 6.627, 3.566], [1.12, 6.174, 5.46], [9.379, 9.268, 6.408], [5.761, 3.512, 2.636], [0.363, 0.976, 1.69], [5.88, 7.657, 7.078], [3.568, 3.887, 5.231], [10.496, 9.13, 9.999], [0.627, 6.006, 0.305], [3.026, 5.985, 2.273], [2.472, 9.186, 6.864], [0.524, 1.478, 5.341], [8.344, 4.847, 5.677]], "O": [[8.989, 0.552, 5.358], [8.68, 0.021, 8.023], [6.299, 8.84, 3.66], [7.524, 2.85, 1.798], [6.36, 5.341, 1.959], [9.836, 4.99, 9.525], [7.253, 5.165, 9.816], [2.113, 7.241, 6.88], [7.518, 7.432, 1.845], [7.284, 8.965, 6.211], [4.605, 1.741, 1.685], [0.913, 2.29, 7.118], [9.426, 5.143, 1.608], [1.731, 9.245, 8.881], [9.281, 2.958, 5.727], [2.563, 7.332, 3.807], [6.877, 0.742, 3.646], [0.83, 9.416, 1.365], [2.999, 0.915, 10.214], [0.604, 6.704, 2.415], [9.695, 8.181, 8.066], [0.174, 0.658, 10.106], [2.55, 9.371, 4.858], [10.012, 5.237, 4.249], [4.629, 5.65, 10.015], [4.227, 8.59, 7.737], [10.383, 2.418, 3.57], [8.664, 9.618, 0.312], [1.692, 5.755, 9.041], [2.355, 2.215, 4.869], [3.602, 9.785, 2.448], [6.422, 1.076, 6.661], [7.247, 3.764, 4.243], [9.705, 7.33, 10.43], [7.949, 6.447, 4.35], [7.384, 6.216, 7.001], [4.085, 4.279, 1.756], [4.642, 10.376, 4.909], [6.305, 10.106, 0.967], [9.418, 8.49, 3.054], [1.905, 3.031, 9.356], [1.99, 4.625, 6.428], [9.983, 5.555, 6.884], [4.806, 2.94, 9.406], [10.176, 2.822, 1.046], [1.755, 4.543, 1.189], [4.591, 8.203, 10.357], [0.671, 10.318, 6.663], [4.827, 5.119, 4.147], [7.288, 3.74, 7.272], [4.583, 3.385, 6.899], [4.688, 6.069, 7.612], [6.944, 7.735, 9.116], [2.098, 4.85, 3.867], [1.007, 0.225, 3.613], [4.69, 2.55, 4.134], [5.371, 0.113, 9.148], [5.007, 7.525, 5.222], [9.039, 0.63, 2.391], [7.492, 1.939, 9.545], [0.092, 8.026, 5.204], [4.638, 7.292, 2.32], [9.605, 2.838, 8.694], [2.07, 2.097, 2.052], [2.394, 7.032, 0.579], [3.15, 0.661, 7.389]], "Ti": [[6.41, 10.328, 5.133], [4.09, 8.661, 3.961], [9.139, 6.64, 2.829]], "Zr": [[8.694, 6.515, 8.648], [3.321, 7.022, 9.058], [7.746, 9.557, 2.276], [7.337, 10.446, 9.6], [4.365, 10.108, 0.476], [3.406, 1.168, 3.397], [3.246, 2.936, 0.461], [0.716, 4.153, 8.06], [8.378, 1.993, 7.361], [1.539, 1.098, 8.698], [5.667, 4.517, 8.422], [0.443, 4.114, 2.701], [8.344, 2.11, 3.72]]}}, "run_times": ["melt and quench on the learned potential PET-MAD-S 1.6 (with VASP's single points, to correct its pressure), 6 runs (99 to 102 atoms): 6,992 to 10,559 s each on 4 vCPUs (AMD EPYC).", "r²SCAN+rVV10 relaxation in VASP, 6 runs (99 to 102 atoms): 496 to 1,968 s each on 16 vCPUs (AMD EPYC, Intel Xeon).", "r²SCAN response to a field in VASP, 4 runs (99 to 102 atoms): 1,335 to 2,331 s each on 16 vCPUs (AMD EPYC).", "r²SCAN+rVV10 force constants in VASP, 4 runs (99 to 102 atoms): 748 to 1,079 s each on 16 vCPUs (AMD EPYC, Intel Xeon).", "r²SCAN+rVV10 elastic constants in VASP, 6 runs (99 to 102 atoms): 990 to 3,731 s each on 16 vCPUs (AMD EPYC).", "HSE06 levels in VASP, 4 runs (99 to 102 atoms): 290 to 341 s each on 16 vCPUs (AMD EPYC, Intel Xeon).", "r²SCAN optical spectrum in VASP, 4 runs (99 to 102 atoms): 870 to 1,063 s each on 16 vCPUs (AMD EPYC)."]}